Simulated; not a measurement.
{"formula": "CaMoO4", "space_group": "I4_1/a", "property": "the electronic and static permittivities, Born charges and optical vibrations at Γ", "method": {"name": "the dielectric response, starting from the crystal as relaxed in r²SCANh", "program": "our DFT code", "run_in": "r²SCANh", "as_run": ["Our DFT code calculated the response to a field and the vibrations at Γ by perturbation theory in r²SCANh, for the relaxed crystal. The force constants come from a coarser k-mesh than usual, and are corrected by the change that r²SCAN shows between the two."], "by_quantity": ["birefringence: r²SCANh, of the electrons alone, at long wavelengths; in size", "refractive index: r²SCANh, of the electrons alone, at long wavelengths"], "in_general": "Perturbation theory gives the electronic permittivity and, except in most magnets, the Born charges. Where it can't take the ground state's functional, another stands in. Harmonic vibrations give the ions' part. Against measurements, r²SCAN's electronic permittivity was typically 5% off (HSE06's 2%), at worst 31% high or 66% low, and the top frequency 3%. Across 120 crystals, r²SCAN's static permittivity was typically 4% off below 20, and 21% above. Our DFT code gives the electrons' response and force constants. A repeat uses VASP. Our own scripts take slopes where runs give only forces or Berry phases, impose symmetry and sum rules, find the modes, and apply Gonze and Lee's formulas."}, "notes": ["Our DFT code calculated the response to a field and the vibrations at Γ by perturbation theory in r²SCANh, for the relaxed crystal. The force constants come from a coarser k-mesh than usual, and are corrected by the change that r²SCAN shows between the two."], "values": {"electronic_permittivity": 3.59, "static_permittivity": 10.6, "refractive_index": 1.894, "birefringence": 0.001, "lowest_optical_vibration_at_Γ_in_cm⁻¹": 115, "highest_vibration_at_Γ_without_the_longitudinal_shift_in_cm⁻¹": 916, "highest_vibration_at_Γ_with_the_longitudinal_shift_in_cm⁻¹": 937}, "structure": {"origin_choice": 2, "cell": {"a": 5.215, "c": 11.366}, "sites": [["Ca", "4a", 0, 0.25, 0.125], ["Mo", "4b", 0, 0.25, 0.625], ["O", "16f", 0.1497, 0.0078, 0.7095]], "relaxed_in": "r²SCANh", "starting_structure": "a measured one from the Crystallography Open Database"}, "notes_on_the_results": {"notes": ["Electronic permittivity ε∞, with the ions held: 3.58 in the plane of a and b and 3.59 along c, with a mean of 3.59. Well below the gap and above the vibrations, the mean gives a refractive index of 1.894, and the birefringence is 0.001, with the higher index for a field along c.", "Born charges in e, as means over directions: Ca +2.85, Mo +4.64, O −1.87 (principal values −3.35, −1.21 and −1.06).", "Static permittivity, with the ions free and the cell held: 11.2 in the plane of a and b and 9.19 along c, with a mean of 10.6. Of the 6.97 that the ions add to the mean, 2.89 comes from the vibration at 207 cm⁻¹ (kinetic energy 76% Ca and 15% Mo), 1.02 from that at 253 cm⁻¹ (82% O and 11% Ca) and 0.97 from that at 154 cm⁻¹ (96% O). The polar vibrations' mean frequency, weighted by what each adds and taken over inverse squares, is 221 cm⁻¹.", "Optical vibrations at Γ, without the longitudinal shift, run from 115 to 916 cm⁻¹, and number 33. The lowest one's kinetic energy is 72% Mo and 24% O, and the highest one's 100% O. With the field that a long polar wave brings, the highest frequency in any direction is 937 cm⁻¹, and that vibration's kinetic energy is 78% O and 21% Mo."]}, "run_times": {"this_calculation": ["Our DFT code, r²SCANh DFPT Γ-point phonons with their ground state (12 atoms, 32 k-points): 13 min on 16 vCPUs (Intel Xeon).", "Our DFT code, r²SCAN DFPT Γ-point phonons with their ground state, 2 runs (12 atoms): 46 s (32 k-points) and 3.1 min (75 k-points) on 16 vCPUs (Intel Xeon).", "Our DFT code, r²SCANh single point (12 atoms, 16 k-points): 16 s on 16 vCPUs (Intel Xeon).", "Our DFT code, r²SCANh DFPT permittivity and Born charges with their ground state (12 atoms, 16 k-points): 3.1 min on 16 vCPUs (Intel Xeon).", "Together these used 5.3 vCPU-hours."]}}